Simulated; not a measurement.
{"formula": "Na4Pd3RhO8", "space_group": "C2/m", "property": "a calculation that gave no result", "of": {"calculation": "magnetocrystalline anisotropy", "settings": {"functional": "r2SCAN", "self-consistent": false}}, "method": {"name": "magnetocrystalline anisotropy, for the crystal as relaxed in r²SCAN", "program": "dft"}, "notes": ["The remaining notes are on the crystal's structure and ground state.", "Without a U, r²SCAN can turn an insulating oxide or halide with moments into a metal.", "r²SCAN can give a metal moments that are too large, or that the real one lacks, and can choose the wrong order."], "caution": "The crystal's structure or ground state is in some doubt; see the notes after the results.", "structure": {"cell": {"a": 11.671, "b": 6.009, "c": 5.988, "beta": 115.79}, "sites": [["Na", "2a", 0, 0, 0], ["Na", "2b", 0, 0.5, 0], ["Na", "4f", 0.25, 0.25, 0.5], ["Pd", "2c", 0, 0, 0.5], ["Pd", "4e", 0.25, 0.25, 0], ["Rh", "2d", 0, 0.5, 0.5], ["O", "4i", 0.1899, 0, 0.7473], ["O", "4i", 0.3163, 0, 0.2524], ["O", "8j", 0.0351, 0.2504, 0.315]], "relaxed_in": "r²SCAN", "starting_structure": "a calculated one from the Alexandria database"}, "ground_state": {"method": "r²SCAN", "program": "dft", "energy_above_hull_meV_per_atom": 42, "magnetic_order": "ferromagnetic", "kind_of_order_is_decided_in_this_method": false}, "notes_on_the_results": {"notes": ["The anisotropy is not settled, since the spins' response to spin–orbit coupling could not be solved.", "The remaining notes are on the crystal's structure and ground state.", "The magnetic order is undecided, since the lowest states are too close to rank with confidence.", "The ground state's Fermi level lies about 0.3 eV below a gap of about 0.7 eV, with 1 hole between them for every 16 atoms.", "The ground state leaves out spin–orbit coupling, which is strong on Rh, and can change or remove the moments, and with them the order and any gap."]}, "run_times": {"this_calculation": ["r²SCAN single point with force-theorem magnetic anisotropy, stopped by an error (16 atoms, 216 k-points, spin-polarised): 63 s on 16 vCPUs (Intel Xeon)."]}}